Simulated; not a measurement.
{"formula": "CsLi3Sr4Cl12", "space_group": "Im-3", "property": "refractive index and optical absorption", "method": {"name": "r²SCAN+rVV10 by independent particles, moved to HSE06's gap, without excitons, local fields, phonons or spin–orbit coupling", "program": "dft", "known_error": "In our tests on 54 crystals with direct gaps over 1.2 eV, it missed the refractive index measured below the gap by 3% on average, while Abbe numbers were about a quarter too high, and absorption near the edge was often only half the measured."}, "notes": ["The onsets rest on HSE06's gap, which is too narrow in such halides, and leave out excitons, which lower a real edge and so take back part of that error. In our tests on five, that gap lay from 1.5 eV under the measured edge of absorption to 0.3 above it.", "The remaining notes are on the crystal's structure and ground state.", "The gap of a halide in r²SCAN+rVV10 is typically 25 to 35% too narrow, by our tests."], "values": {"refractive_index_at_long_wavelengths": 1.64, "electronic_permittivity": 2.68, "refractive_index_at_589_nm": 1.66, "abbe_number": 47, "onset_of_direct_absorption_at_1_per_μm_eV": 6.74, "onset_above_band_gap_eV": 0.14, "onset_of_direct_absorption_at_10_per_μm_eV": 7.54, "direct_absorption_at_589_nm_per_μm": 0, "efficiency_of_an_ideal_solar_cell_0.5_μm_thick_by_direct_absorption_percent": 0.0}, "structure": {"cell": {"a": 10.422}, "sites": [["Cs", "2a", 0, 0, 0], ["Li", "6b", 0, 0.5, 0.5], ["Sr", "8c", 0.25, 0.25, 0.25], ["Cl", "24g", 0, 0.1635, 0.3235]], "relaxed_in": "r²SCAN+rVV10", "starting_structure": "a calculated one from the Alexandria database"}, "ground_state": {"method": "r²SCAN+rVV10", "program": "dft", "energy_above_hull_meV_per_atom": 93, "magnetic_order": "none"}, "notes_on_the_results": {"notes": ["Every transition is moved up by 0.76 eV, which makes the least direct gap 6.72 eV, as in HSE06. The band gap in HSE06 is 6.60 eV, and without phonons nothing is absorbed between the two.", "The transition across r²SCAN+rVV10's least direct gap, at Γ, is allowed: its Kane energy 2|p|²/m is 5.30 eV, as a mean over polarisations. That is summed over the 3 transitions within about 0.03 eV of the lowest.", "Up to 14 eV, the mean ε₂, smoothed by 0.1 eV, has peaks of 4.7 at 9.1 eV, 3.1 at 11.4 eV and 3.0 at 13.7 eV."]}, "run_times": {"this_property": ["HSE06 single point with band energies (20 atoms, 2×2×2 k-mesh, bands at 1 k-point): 15 s on 16 vCPUs (Intel Xeon).", "r²SCAN+rVV10 single point with independent-particle optics (20 atoms, 3×3×3 k-mesh, 200 bands, k·p interpolation between the k-points): 74 s on 4 vCPUs (Intel Xeon).", "r²SCAN+rVV10 single point with independent-particle optics (20 atoms, 3×3×3 k-mesh, 1 k-point for the optics, 83 empty bands): 38 s on 4 vCPUs (Intel Xeon).", "Together these used 11 vCPU-minutes."]}}